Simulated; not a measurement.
{"formula": "W3MoSe4S4", "space_group": "P3m1", "property": "lattice thermal conductivity", "of": {"temperature_K": 600}, "method": {"name": "the phonons' Boltzmann equation with three-phonon, four-phonon and isotope scattering, and wave-like tunnelling between branches, on forces from r²SCAN+rVV10", "program": "The DFT code, phono3py 4.13 and FourPhonon 1.3, with our own scripts for the force constants", "known_error": "In our test of r²SCAN+rVV10 near 300 K on 14 crystals of layers or chains, and none of molecules, it was typically a factor of 1.4 from the measured value, and mostly too high."}, "notes": ["W and Mo are ordered here on sites with like surroundings, over which a real sample may mix them at random. The conductivity is the ordered model's. Scattering by disorder is left out, so the disordered alloy's may be several times lower, above all where it mixes unlike masses.", "The conductivity is a mean over directions, for the perfect lattice as it is at 0 K, whether or not that survives to this temperature.", "The force constants were fitted to the forces in 118 randomly displaced supercells, with Born charges found by perturbation theory with r²SCAN.", "Across weak bonds the value is the least sure: in three layered crystals, other random supercells moved it by 11 to 24%, and the ratio of the best direction to the worst by up to 37%.", "The strongest bonds set the cubic forces' share, which says little of a loosely held atom.", "The carriers' medians are weighted by the heat that each mode carries, and that of the free path needn't be the product of the other two. These medians follow whichever modes still carry the heat, so more scattering can raise them.", "The carriers' speed along a direction is only its part that way, and the figures that name no direction are of the mean.", "Branches are counted from the lowest at each wavevector.", "The phonons' mesh has 675 wavevectors, and a listed mode's share of the heat is that of all its equivalent wavevectors together. The modes nearest Γ also stand for the longer waves that the mesh misses, so their shares, and those of the lowest frequencies, depend on the mesh.", "The grains' walls are taken to scatter every phonon. The values by axis within one grain include tunnelling.", "An element's sites are numbered in the order in which the structure lists them.", "Wavevectors q are in the reciprocal axes of the conventional cell.", "The values leave out spin–orbit coupling.", "The remaining notes are on the crystal's structure and ground state.", "With spin–orbit coupling a gap in r²SCAN+rVV10 is usually too narrow, so it needn't be nearer the real one than the gap without."], "caution": "Some of these results are doubtful; see the notes after them.", "structure": {"cell": {"a": 3.232, "c": 25.643}, "sites": [["W", "1a", 0, 0, 0], ["W", "1a", 0, 0, 0.4918], ["W", "1b", "1/3", "2/3", 0.2501], ["Mo", "1b", "1/3", "2/3", 0.7416], ["Se", "1a", 0, 0, 0.6759], ["Se", "1a", 0, 0, 0.8072], ["Se", "1b", "1/3", "2/3", 0.0659], ["Se", "1b", "1/3", "2/3", 0.9341], ["S", "1a", 0, 0, 0.1899], ["S", "1a", 0, 0, 0.3102], ["S", "1b", "1/3", "2/3", 0.4316], ["S", "1b", "1/3", "2/3", 0.5519]], "relaxed_in": "r²SCAN+rVV10", "starting_structure": "a calculated one from the Alexandria database"}, "values": {"conductivity_W_per_m_K": 31, "conductivity_by_axis_W_per_m_K": {"a": 46, "b": 46, "c": 0.77}, "isotopically_pure_conductivity_W_per_m_K": 33, "conductivity_in_100_nm_grains_W_per_m_K": 15, "conductivity_by_axis_within_one_100_nm_grain_W_per_m_K": {"a": 23, "b": 23, "c": 0.33}, "frequency_below_which_heat_is_carried_in_100_nm_grains_cm-1": {"50%": 98, "90%": 142}, "percent_of_heat_by_the_lowest_three_branches_in_100_nm_grains": 21, "lattice_thermal_diffusivity_mm2_per_s": 15, "isochoric_heat_capacity_MJ_per_m3_K": 2.07, "heat_carriers": {"median_free_path_nm": 120, "median_speed_km_per_s": 2.8, "median_lifetime_ps": 28, "percent_of_heat_capacity_that_carries_half_the_heat": 4.5}, "heat_carriers_along_the_best_direction": {"median_speed_km_per_s": 2.4, "median_lifetime_ps": 28, "percent_of_heat_capacity_that_carries_half_the_heat": 2.7}, "heat_carriers_along_the_worst_direction": {"median_speed_km_per_s": 1.3, "median_lifetime_ps": 100, "percent_of_heat_capacity_that_carries_half_the_heat": 0.03}, "frequency_below_which_heat_is_carried_cm-1": {"50%": 92, "90%": 136}, "percent_of_heat_by_frequency_cm-1": {"0 to 80": 41, "80 to 100": 16, "100 to 120": 19, "120 to 140": 15, "140 to 160": 5, "over 160": 3}, "percent_of_heat_by_branch": {"1": 6, "2": 6, "3": 7, "4": 7, "5": 7, "6": 5, "7 to 36": 61}, "modes_that_carry_the_most_heat": [{"branch": 10, "at": "q = (2/15, 1/15, 0)", "equivalent_wavevectors": 12, "frequency_cm-1": 104, "speed_km_per_s": 3.9, "lifetime_ps": 36, "percent_of_heat": 0.9}, {"branch": 10, "at": "q = (2/15, 1/15, 1/3)", "equivalent_wavevectors": 12, "frequency_cm-1": 104, "speed_km_per_s": 3.9, "lifetime_ps": 36, "percent_of_heat": 0.9}, {"branch": 10, "at": "q = (1/15, 2/15, 1/3)", "equivalent_wavevectors": 12, "frequency_cm-1": 104, "speed_km_per_s": 3.9, "lifetime_ps": 35, "percent_of_heat": 0.9}, {"branch": 9, "at": "q = (1/15, 1/15, 1/3)", "equivalent_wavevectors": 12, "frequency_cm-1": 67, "speed_km_per_s": 4.1, "lifetime_ps": 38, "percent_of_heat": 0.9}, {"branch": 10, "at": "q = (1/15, 1/15, 1/3)", "equivalent_wavevectors": 12, "frequency_cm-1": 73, "speed_km_per_s": 4.6, "lifetime_ps": 19, "percent_of_heat": 0.9}, {"branch": 10, "at": "q = (2/15, 0, 1/3)", "equivalent_wavevectors": 6, "frequency_cm-1": 84, "speed_km_per_s": 4.6, "lifetime_ps": 48, "percent_of_heat": 0.8}, {"branch": 10, "at": "q = (2/15, 0, 0)", "equivalent_wavevectors": 6, "frequency_cm-1": 84, "speed_km_per_s": 4.6, "lifetime_ps": 47, "percent_of_heat": 0.8}, {"branch": 10, "at": "q = (0, 2/15, 1/3)", "equivalent_wavevectors": 6, "frequency_cm-1": 84, "speed_km_per_s": 4.6, "lifetime_ps": 47, "percent_of_heat": 0.8}], "heat_capacity_weighted_anharmonic_linewidth_percent_of_frequency": 0.46, "cubic_forces_at_classical_thermal_displacements_percent_of_harmonic": 17, "four_phonon_percent_of_heat_carrying_phonons_scattering": 7, "tunnelling_percent_of_conductivity": 0}, "ground_state": {"method": "r²SCAN+rVV10", "program": "dft", "energy_above_hull_meV_per_atom": 14, "magnetic_order": "none"}, "notes_on_the_results": {"notes": ["The conductivity would be 13% higher without four-phonon scattering, and 27% lower in the relaxation-time approximation.", "Our own correction for the longest sound waves, which phono3py's mesh samples poorly, gives 3% of the conductivity.", "By the fitted force constants, the lowest optical mode at Γ is 16 cm⁻¹, moving the atoms mostly perpendicular to c, with 63% of its kinetic energy on W (35% on W2 and 28% on W1), 25% on Se (12% on Se3 and 12% on Se4) and 12% on S; and the lowest mode of the waves that double the cell, at A, is 8 cm⁻¹, moving the atoms mostly perpendicular to c, with 44% of its kinetic energy on W (31% on W1 and 12% on W3) and 42% on Se (13% on Se3 and 14% on Se4). Under 40 cm⁻¹ the fit can be off by tens of cm⁻¹, and can hide a weak instability. A mode can be low because its atoms are heavy, so these shares needn't show which atom is held most loosely.", "In its harmonic spectrum, by frozen waves, a mode at Γ or on the zone's boundary is too soft, beside the calculation's noise, to be sure of its frequency or that it's real.", "The remaining notes are on the crystal's structure and ground state.", "The crystal's relaxation moved far from the starting structure.", "At its size, the gap in r²SCAN+rVV10 is typically 20 to 40% too narrow, by our tests, and can be under half the real one."]}, "run_times": {"this_property": ["Drawing of randomly displaced supercells: 1 s on 4 vCPUs (AMD EPYC).", "r²SCAN+rVV10 single point, 122 runs: from 7 s (36 atoms, 9 k-points) to 50 s (60 atoms, 10 k-points) on 16 vCPUs, summing to 42 min.", "r²SCAN DFPT permittivity and Born charges with their ground state (12 atoms, 144 k-points, further k-points of its own for the field's response): 49 s on 16 vCPUs (Intel Xeon).", "phono3py and FourPhonon, phonon Boltzmann transport with three-phonon scattering and randomly sampled four-phonon processes, after a fit of force constants to given forces (12 atoms, 675 three-phonon q-points): 5.1 min on 16 vCPUs (AMD EPYC).", "Together these used 13 vCPU-hours."]}}